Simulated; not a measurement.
{"formula": "Al2O3", "space_group": "R-3c", "property": "point defect", "of": {"defect": "Zn on Al's site"}, "method": {"name": "HSE06 supercell at one k-point, with the atoms relaxed from where r²SCAN left them after a search in PBEsol, and corrected for its size, with r²SCAN's changes of energy in a larger supercell of 190 atoms", "program": "VASP 6.6.1, with our DFT code for the band gap and the permittivities, and pydefect 0.10.1 for the correction", "known_error": "Only two deep acceptors' levels were checked, which were 0.06 and 0.13 eV deeper than measured; it binds localised holes less deeply than our study in r²SCAN, by up to 2 eV in the widest gaps; those tests had no larger supercell and no relaxation in the hybrid. This method failed a later check on impurities of many sorts, though it would have passed without the cases in Ge. It missed 11 of 52 measured levels, and we allowed at most a fifth. With each missed one put at a band edge, it was off by 17% of the gap on average, and a guess of mid-gap by 24%. That leaves out 54 more, which it hadn't settled or hadn't been run for. Of the 33 in hosts other than Ge it missed 2, and was off by 9%, against that guess's 24%."}, "notes": ["Charges from +1 to −1 were calculated, in a supercell of 80 atoms whose images lie 9.5 Å apart. There, at one mean-value k-point, away from Γ, VASP relaxed 15 defect structures with PBEsol, and then, with r²SCAN, the best at each charge that the defect held. A relaxation stops, often at its first step in the second functional, once it is predicted to gain under 4 meV more in the first or 8 meV in the second, and that gain is counted. One that runs out of steps may have up to 50 meV left. The size correction (after Kumagai and Oba) uses a static permittivity of 9.3 to 11.3 by axis.", "No charge more negative than −1 was calculated, so any level at which this Zn takes electrons into its own s shell is missing. Each charge's spin was chosen at a k-point that splits degenerate levels, and in PBEsol unless another came close there, so a higher one may be the true one. Only the nearest neighbours are listed, so longer bonds may be left out.", "The remaining notes are on the crystal's structure and ground state.", "The gap in r²SCAN is typically 20 to 30% too narrow, by our tests."], "caution": "Some of these results are doubtful; see the notes after them.", "structure": {"cell": {"a": 4.759, "c": 12.995}, "sites": [["Al", "12c", 0, 0, 0.1481], ["O", "18e", 0.3064, 0, 0.25]], "relaxed_in": "r²SCAN", "starting_structure": "a measured one from the Crystallography Open Database"}, "values": {"host_band_gap_eV": 8.09, "stable_charges": [1, 0, -1], "further_charges_may_be_stable": true, "transition_levels": [{"charges": "+1/0", "above_valence_band_eV": 0.58, "below_conduction_band_eV": 7.51}, {"charges": "0/-1", "above_valence_band_eV": 1.06, "below_conduction_band_eV": 7.03}], "capture_of_a_carrier": {"charge_before": 0, "captures": "electron", "zero_phonon_line_eV": 7.03, "relaxation_energy_eV": 0.81, "mean_phonon_energy_meV": 85, "huang_rhys_factor": 9.5, "classical_barrier_to_nonradiative_capture_eV": 11.89, "emission_peak_if_radiative_eV": 6.22, "emission_width_at_300_K_eV": 0.64}}, "ground_state": {"method": "r²SCAN", "program": "our DFT code", "energy_above_hull_meV_per_atom": 0, "magnetic_order": "none"}, "notes_on_the_results": {"notes": ["VASP then relaxed the perfect cell and four of the defect's structures in HSE06, on the same lattice. The perfect cell's atoms hardly moved. The valence-band top is the perfect cell's highest level, moved by r²SCAN's step from its k-point to the true top, and the gap of 8.1 eV is HSE06's by our DFT code.", "With r²SCAN, VASP also relaxed the states that are stable or nearly so in a larger supercell, of 190 atoms whose images lie 12.7 Å apart, and corrected them likewise. That changed their energies by +0.01 eV at 0 and −0.05 eV at −1. HSE06 wasn't run in that cell, and its energies at those charges are given the same changes.", "As the Fermi level rises through the gap, the defect's charge goes from +1 to 0, then −1. (+1/0) lies 0.58 eV above the valence-band top and 7.51 eV below the conduction-band bottom. (0/−1) lies 1.06 eV above the valence-band top and 7.03 eV below the conduction-band bottom.", "Counting from the valence-band top, the study from r²SCAN's energies, in the same gap, has (0/−1) at 2.04 eV. That study's energy at a charge of 0 isn't plain r²SCAN's, whose self-interaction tends to spread a carrier. The trapped hole's energy is taken from its orbital, as calculated in the same structure without that carrier.", "At a charge of −1, it has 6 O at 1.94 to 2.19 Å, where Al had 6 O at 1.86 to 1.97 Å. At a charge of 0, with one unpaired electron and 66% of the atoms' spin on three O and one Zn, it has 6 O at 1.94 to 2.12 Å, where Al had 6 O at 1.86 to 1.97 Å. At a charge of +1, with two unpaired electrons and 81% of the atoms' spin on six O and one Zn, it has 6 O at 1.93 to 2.07 Å, where Al had 6 O at 1.86 to 1.97 Å.", "The defect's own relaxation in HSE06 gained 0.04 eV at +1, 0.03 eV at 0 and 0.00 eV at −1. With self-interaction taken out, the study in r²SCAN traps a hole 2.04 eV from the valence-band top, at a charge of 0. Methods can differ by half an eV or more on such a carrier, even on one structure.", "At a charge of 0 the defect can capture an electron from the conduction-band bottom, which frees 7.03 eV. The atoms then move, by 1.1 amu^½ Å in mass-weighted distance, and give 0.81 eV to phonons, so the emission peaks at 6.22 eV. Of that relaxation, 0.47 eV is the correction for the cell's size, mostly for the ions' polarisation beyond it. The motion and its forces are only those within the cell. By the forces that set off that motion, the phonons' mean energy is 85 meV, and so the Huang–Rhys factor is 9.5. That makes the band 0.62 eV wide at half its height in the cold, and 0.64 eV at 300 K. The two states' parabolas cross 11.9 eV up, which is the classical barrier to capture without light. Any error in HSE06's gap passes into these energies. Stiff modes rule the phonons' mean energy, so the Huang–Rhys factor is a lower bound. In our one test, HSE06 put the emission of C in GaN 0.6 eV too low.", "No starting structure put a second hole into the first one's distortion, so a state with two may lie lower than any here, which would deepen its level or add one.", "HSE06 often makes so wide a gap too narrow, by a few tenths of an eV or, in the widest, by over 2 eV, so levels may lie further from one edge or both than is given, and one just inside the true gap may be missed.", "The functionals r²SCAN and HSE06 agree that this defect can turn negative (an acceptor level), but not on whether it can also turn positive (a donor level): in r²SCAN it is stable at a charge of 0 and −1; in HSE06 at +1, 0 and −1. A level counts here however deep it is, and needn't dope the crystal. In r²SCAN a state at a disputed charge isn't counted, so that difference may not be real. Further charges may be stable in each. The one level that can be compared is (0/−1): r²SCAN and HSE06 put it 25% and 13% of the way up their gaps, and differ by 12% of the gap. These results aren't independent: the hybrid starts from r²SCAN's structures and spins and tries no other charge, and r²SCAN takes HSE06's band edges. The defect wasn't calculated in DD-RSH-CAM.", "Across a series of dopants on Al's site in this crystal, r²SCAN, HSE06 and DD-RSH-CAM agree on the trend of the levels that all three give as values. Among 5 dopants, 13 pairs of those levels have the same charges and lie at least 5% of the gap apart in some functional, and all three put 13 of these pairs in the same order. That leaves out any level that one of them doesn't settle, on which they may agree less. On whether a dopant can turn positive, negative, both or neither anywhere in the gap, they agree for 6 of the 6 whose stable charges all three give."]}, "run_times": {"this_property": ["Our DFT code, r²SCAN single point (10 atoms, 100 k-points): 6 s on 4 vCPUs (Intel Xeon).", "Our DFT code, HSE06 single point with band energies (10 atoms, 4×4×4 k-mesh, bands at 1 k-point): 9 s on 16 vCPUs (AMD EPYC).", "Our DFT code, r²SCAN single point with band energies (10 atoms, 6×6×6 k-mesh, bands at 4 k-points): 5 s on 4 vCPUs (Intel Xeon).", "Our DFT code, r²SCAN DFPT Γ-point phonons, permittivity and Born charges with their ground state (10 atoms, 100 k-points, further k-points of its own for the field's response): 9 s on 16 vCPUs (AMD EPYC).", "pydefect, finite-size charge corrections, 28 runs: 2 s each on 4 vCPUs, summing to 56 s.", "Its runs, timed or not, include those on the perfect crystal, and the semilocal search for the defect's structures."]}}